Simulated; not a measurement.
{"material": "SrZr₀.₇₅Ti₀.₂₅O₃/Ca₀.₅Pb₀.₅SnO₃ on SrZr₀.₇₅Ti₀.₂₅O₃(001)", "family": "junctions of perovskite oxides", "design": {"substrate": "SrZr0.75Ti0.25O3", "face": "001", "first": "SrZr0.75Ti0.25O3", "second": "Ca0.5Pb0.5SnO3"}, "junction": "SrZr₀.₇₅Ti₀.₂₅O₃/Ca₀.₅Pb₀.₅SnO₃ on SrZr₀.₇₅Ti₀.₂₅O₃(001)", "structure": "perovskite", "substrate": "SrZr₀.₇₅Ti₀.₂₅O₃", "face": "(001)", "method": {"program": "dft", "version": "0.2.0 for most permittivities and relaxations of superlattices", "settings": "PAW at 520 eV. Each layer is relaxed in r²SCAN as a strained bulk crystal. Its band edges are those of a dielectric-dependent hybrid, which is PBE0 with its share of exact exchange set once to the inverse of the layer's electronic permittivity in r²SCAN. r²SCAN adds the shifts from a finer k-mesh and from spin–orbit coupling. The potentials at the atoms of an r²SCAN superlattice line up the two layers, whose middles are held while the interfaces relax, and the barriers are the mean of its two interfaces'."}, "check_against_measurements": {"summary": "The barrier for holes was compared with five measured junctions (Schafranek et al., 2011; Treske et al., 2015; Baniecki et al., 2017; Kim et al., 2019; Hoffmann et al., 2026), which are too few for a verdict. Two of the five are photoemission values that their authors think 0.3 and 0.4 eV too small, and two more junctions were left out since laboratories disagree. Its mean error was 0.58 eV in a value, more than the measured values' mean size of 0.34 eV, and 0.43 eV in a change between two junctions, which beats predicting no change (0.73 eV) only through one of the five. Two barriers calculated as 1.1 eV were measured as 0.16 and 0.30 eV, and one calculated as −0.54 eV as 0.15 eV. HSE06, which hadn't been chosen beforehand, did better on the same five, with 0.37 eV in a value and 0.16 eV in a change. The barrier for electrons did worse than predicting no change, with a mean error of 1.2 eV on six junctions, whose values were derived from valence offsets and gaps, or from tunnelling fits that their authors call underestimates (Kim et al., 2017 and 2019; Cho et al., 2021). Alloys and the gaps are unchecked.", "properties": {"barrier for holes": {"bar": "missed, with too few cases, an error in a change of 0.43 eV, against a bar of 0.35 and 0.73 for predicting no change, and an error in a value of 0.58 eV, against a bar of 0.17", "least_change_taken_as_resolved": "0.75 eV"}}, "failed": {"barrier for electrons": "an error in a change of 0.83 eV, against a bar of 0.13 and 0.27 for predicting no change"}}, "warnings": "An alloy is one small ordered cell, the interfaces are undoped, and the atoms don't vibrate. Whether a layer could be grown, or would relax its strain, separate or take another structure, is untested. Each bulk layer keeps a centre of inversion, so a ferroelectric is calculated unpolarised. The superlattice's free planes can polarise. In five junctions with a titanate, barring their moves in the plane changed the r²SCAN line-up by up to 0.05 eV. Relaxed in the DFT code's r²SCAN, eleven alloys' lattice constants lay from 0.1% below to 0.8% above the interpolated ones, so an alloy's strains can be out by that much. Two B cations in equal amounts are in rock-salt order, whose gap may be far from a random alloy's. The layers share an AO plane at one interface and a BO₂ plane at the other, and the barriers are the mean of the two. Those planes leave no charge even where the cations' valences differ, so any electron gas is left out.", "definitions": "The barrier for electrons is the second layer's conduction edge less the first's, and that for holes is the first's valence edge less the second's. Of the four methods, the last is the result, and the only one that the check against measurements speaks of. The substrate only sets the lattice in the plane. Strain is positive under tension, against a lattice that in an alloy is interpolated linearly between calculated ones.", "barriers_from_the_first_layer_into_the_second_eV": {"r²SCAN": {"electrons": -0.206, "holes": -0.703}, "HSE06": {"electrons": -0.472, "holes": -0.904}, "dielectric-dependent hybrid": {"electrons": -0.5, "holes": -0.94}, "that hybrid with spin–orbit coupling": {"electrons": -0.512, "holes": -0.948}}, "calculated_alignment": "straddling (type I)", "layers": [{"material": "SrZr₀.₇₅Ti₀.₂₅O₃", "is_an_ordered_model_of_an_alloy": true, "strains_along_the_cell_vectors_in_the_plane_percent": [0.0, 0.0], "principal_strains_in_the_plane_percent": [0.0, 0.0], "strain_along_the_growth_percent": 0.22, "mean_bonds_A": {"Zr–O": 2.091, "Ti–O": 1.988}, "mean_B_O_B_angles_degrees": {"in the plane": 159.2, "across the plane": 160.1}, "electronic_permittivity_r2scan": 4.54, "share_of_exact_exchange": 0.22, "orbitals_of_the_edges_r2scan": {"valence": {"O 2p": 0.988}, "conduction": {"O 2p": 0.02, "Zr 4d": 0.267, "Ti 3d": 0.71}}, "gap_eV": {"r²SCAN": 3.121, "HSE06": 4.24, "dielectric-dependent hybrid": 4.709, "that hybrid with spin–orbit coupling": 4.709}, "structure_before_relaxing_A": {"symbols": ["O", "O", "O", "O", "O", "O", "O", "O", "O", "O", "O", "O", "Zr", "Zr", "Zr", "Ti", "Sr", "Sr", "Sr", "Sr"], "cell": [[5.74, 0.0, 0.0], [0.0, 5.74, 0.0], [0.0, 0.0, 8.118]], "positions": [[1.2915, 1.5785, -0.20294], [4.1615, 1.2915, 0.20294], [1.5785, 4.4485, -0.20294], [4.4485, 4.1615, 0.20294], [0.287015, 0.0, 2.0295], [2.582985, 2.87, 2.0295], [1.2915, 1.5785, 4.26194], [4.1615, 1.2915, 3.85606], [1.5785, 4.4485, 4.26194], [4.4485, 4.1615, 3.85606], [-0.287015, 0.0, 6.0885], [3.157015, 2.87, 6.0885], [0.0, 0.0, 0.0], [2.87, 2.87, 0.0], [0.0, 0.0, 4.059], [2.87, 2.87, 4.059], [2.87, 0.0, 2.0295], [0.0, 2.87, 2.0295], [2.87, 0.0, 6.0885], [0.0, 2.87, 6.0885]]}, "structure_after_relaxing_A": {"symbols": ["O", "O", "O", "O", "O", "O", "O", "O", "O", "O", "O", "O", "Zr", "Zr", "Zr", "Ti", "Sr", "Sr", "Sr", "Sr"], "cell": [[5.74, 0.0, 0.0], [0.0, 5.74, 0.0], [0.004928, -0.007831, 8.13582]], "positions": [[1.168527, 1.702457, 7.86265], [4.029451, 1.162647, 0.252846], [1.715476, 4.569523, 7.882974], [4.576401, 4.029713, 0.273171], [0.368692, 0.081164, 2.043304], [2.538796, 2.919662, 2.109169], [1.389198, 1.566877, 4.318654], [4.17148, 1.378962, 3.830915], [1.573448, 4.353207, 4.304905], [4.35573, 4.165292, 3.817166], [5.376236, -0.088995, 6.092516], [3.206132, 2.812507, 6.026651], [-0.0, 0.0, 0.0], [2.87, 2.87, 0.0], [0.002464, -0.003915, 4.06791], [2.872464, 2.866085, 4.06791], [2.885727, -0.129159, 2.097821], [-0.011558, 2.75619, 2.10105], [2.8592, 0.121328, 6.038], [0.016486, 2.975979, 6.034771]]}}, {"material": "Ca₀.₅Pb₀.₅SnO₃", "is_an_ordered_model_of_an_alloy": true, "strains_along_the_cell_vectors_in_the_plane_percent": [1.13, 1.13], "principal_strains_in_the_plane_percent": [1.13, 1.13], "strain_along_the_growth_percent": -0.85, "mean_bonds_A": {"Sn–O": 2.075}, "mean_B_O_B_angles_degrees": {"in the plane": 153.9, "across the plane": 150.5}, "electronic_permittivity_r2scan": 4.74, "share_of_exact_exchange": 0.211, "orbitals_of_the_edges_r2scan": {"valence": {"O 2s": 0.005, "O 2p": 0.728, "Sn 5p": 0.007, "Pb 6s": 0.252, "Pb 6p": 0.006}, "conduction": {"O 2s": 0.138, "O 2p": 0.289, "Sn 5s": 0.495, "Ca 4s": 0.023, "Pb 6s": 0.05}}, "gap_eV": {"r²SCAN": 2.211, "HSE06": 2.864, "dielectric-dependent hybrid": 3.269, "that hybrid with spin–orbit coupling": 3.249}, "structure_before_relaxing_A": {"symbols": ["O", "O", "O", "O", "O", "O", "O", "O", "O", "O", "O", "O", "Sn", "Sn", "Sn", "Sn", "Ca", "Pb", "Ca", "Pb"], "cell": [[5.74, 0.0, 0.0], [0.0, 5.74, 0.0], [0.0, 0.0, 7.97318]], "positions": [[1.2915, 1.5785, -0.199331], [4.1615, 1.2915, 0.199331], [1.5785, 4.4485, -0.199331], [4.4485, 4.1615, 0.199331], [0.286997, 0.0, 1.993295], [2.583003, 2.87, 1.993295], [1.2915, 1.5785, 4.185921], [4.1615, 1.2915, 3.787259], [1.5785, 4.4485, 4.185921], [4.4485, 4.1615, 3.787259], [-0.286997, 0.0, 5.979885], [3.156997, 2.87, 5.979885], [0.0, 0.0, 0.0], [2.87, 2.87, 0.0], [0.0, 0.0, 3.98659], [2.87, 2.87, 3.98659], [2.87, 0.0, 1.993295], [0.0, 2.87, 1.993295], [2.87, 0.0, 5.979885], [0.0, 2.87, 5.979885]]}, "structure_after_relaxing_A": {"symbols": ["O", "O", "O", "O", "O", "O", "O", "O", "O", "O", "O", "O", "Sn", "Sn", "Sn", "Sn", "Ca", "Pb", "Ca", "Pb"], "cell": [[5.74, 0.0, 0.0], [0.0, 5.74, 0.0], [0.0, 0.0, 7.958432]], "positions": [[1.272025, 1.590598, 7.59874], [4.062236, 1.202685, 0.392486], [1.677764, 4.537315, 7.565946], [4.467975, 4.149402, 0.359692], [0.557749, 0.018066, 1.989608], [2.438174, 3.098643, 1.989608], [1.272025, 1.590598, 4.338908], [4.062236, 1.202685, 3.58673], [1.677764, 4.537315, 4.371702], [4.467975, 4.149402, 3.619524], [5.182251, -0.018066, 5.968824], [3.301826, 2.641357, 5.968824], [-0.0, 0.0, -0.0], [2.87, 2.87, -0.0], [-0.0, 0.0, 3.979216], [2.87, 2.87, 3.979216], [2.92962, -0.230251, 1.989608], [-0.077316, 2.747257, 1.989608], [2.81038, 0.230251, 5.968824], [0.077316, 2.992743, 5.968824]]}}], "superlattice": {"thicknesses_A": {"Ca₀.₅Pb₀.₅SnO₃": 21.9, "SrZr₀.₇₅Ti₀.₂₅O₃": 26.4}, "atoms_held": [1, 3, 6, 8, 11, 14, 17, 20, 23, 26, 29, 31, 34, 36, 39, 42, 45, 48, 51, 53, 56, 59, 63, 66, 70, 73, 76, 79, 82, 85, 89, 92, 95, 98, 102, 105, 108, 111, 115, 118], "structure_before_relaxing_A": {"symbols": ["O", "O", "O", "O", "O", "O", "O", "O", "O", "O", "O", "O", "O", "O", "O", "O", "O", "O", "O", "O", "O", "O", "O", "O", "O", "O", "O", "O", "O", "O", "O", "O", "O", "Sn", "Sn", "Sn", "Sn", "Sn", "Sn", "Sn", "Sn", "Sn", "Sn", "Sn", "Ca", "Ca", "Ca", "Pb", "Pb", "Pb", "Ca", "Ca", "Pb", "Pb", "Pb", "O", "O", "O", "O", "O", "O", "O", "O", "O", "O", "O", "O", "O", "O", "O", "O", "O", "O", "O", "O", "O", "O", "O", "O", "O", "O", "O", "O", "O", "O", "O", "O", "O", "O", "O", "O", "O", "O", "O", "Zr", "Zr", "Zr", "Zr", "Zr", "Zr", "Zr", "Zr", "Zr", "Zr", "Ti", "Ti", "Ti", "Sr", "Sr", "Sr", "Sr", "Sr", "Sr", "Sr", "Sr", "Sr", "Sr", "Sr", "Sr", "Sr"], "cell": [[5.74, 0.0, 0.0], [0.0, 5.74, 0.0], [0.016016, -0.025451, 48.327103]], "positions": [[1.288041, 1.565147, 47.967411], [1.272025, 1.590598, 7.59874], [1.272025, 1.590598, 15.557172], [4.062236, 1.202685, 8.350918], [4.062236, 1.202685, 16.30935], [1.69378, 4.511864, 47.934617], [1.677764, 4.537315, 7.565946], [1.677764, 4.537315, 15.524378], [4.467975, 4.149402, 8.318124], [4.467975, 4.149402, 16.276556], [0.557749, 0.018066, 1.989608], [0.557749, 0.018066, 9.94804], [0.557749, 0.018066, 17.906472], [2.438174, 3.098643, 1.989608], [2.438174, 3.098643, 9.94804], [2.438174, 3.098643, 17.906472], [1.272025, 1.590598, 4.338908], [1.272025, 1.590598, 12.29734], [1.272025, 1.590598, 20.255772], [4.062236, 1.202685, 3.58673], [4.062236, 1.202685, 11.545162], [4.062236, 1.202685, 19.503594], [1.677764, 4.537315, 4.371702], [1.677764, 4.537315, 12.330134], [1.677764, 4.537315, 20.288566], [4.467975, 4.149402, 3.619524], [4.467975, 4.149402, 11.577956], [4.467975, 4.149402, 19.536388], [5.182251, 5.721934, 5.968824], [5.182251, 5.721934, 13.927256], [3.301826, 2.641357, 5.968824], [3.301826, 2.641357, 13.927256], [3.301826, 2.641357, 21.885688], [0.0, 0.0, -0.0], [5.74, 0.0, 7.958432], [5.74, 0.0, 15.916864], [2.87, 2.87, 7.958432], [2.87, 2.87, 15.916864], [5.74, 0.0, 3.979216], [5.74, 0.0, 11.937648], [5.74, 0.0, 19.89608], [2.87, 2.87, 3.979216], [2.87, 2.87, 11.937648], [2.87, 2.87, 19.89608], [2.92962, 5.509749, 1.989608], [2.92962, 5.509749, 9.94804], [2.92962, 5.509749, 17.906472], [5.662684, 2.747257, 1.989608], [5.662684, 2.747257, 9.94804], [5.662684, 2.747257, 17.906472], [2.81038, 0.230251, 5.968824], [2.81038, 0.230251, 13.927256], [0.077316, 2.992743, 5.968824], [0.077316, 2.992743, 13.927256], [0.077316, 2.992743, 21.885688], [1.164831, 1.70833, 23.646473], [1.169759, 1.700499, 31.782293], [1.174687, 1.692668, 39.918113], [4.030683, 1.160689, 24.172489], [4.035611, 1.152858, 32.308309], [4.040539, 1.145027, 40.444129], [4.029451, 1.162647, 0.252846], [1.71178, 4.575396, 23.666797], [1.716708, 4.567565, 31.802617], [1.721636, 4.559734, 39.938437], [4.577633, 4.027755, 24.192814], [4.582561, 4.019924, 32.328634], [4.587489, 4.012093, 40.464454], [4.576401, 4.029713, 0.273171], [0.369924, 0.079206, 25.962947], [0.374852, 0.071375, 34.098767], [0.37978, 0.063544, 42.234587], [2.540028, 2.917704, 26.028812], [2.544956, 2.909873, 34.164632], [2.549884, 2.902042, 42.300452], [1.39043, 1.564919, 28.238297], [1.395358, 1.557088, 36.374117], [1.400286, 1.549257, 44.509937], [4.172712, 1.377004, 27.750558], [4.17764, 1.369173, 35.886378], [4.182568, 1.361342, 44.022198], [1.57468, 4.351249, 28.224548], [1.579608, 4.343418, 36.360368], [1.584536, 4.335587, 44.496188], [4.356962, 4.163334, 27.736809], [4.36189, 4.155503, 35.872629], [4.366818, 4.147672, 44.008449], [5.37254, 5.656878, 21.876339], [5.377468, 5.649047, 30.012159], [5.382396, 5.641216, 38.147979], [5.387324, 5.633385, 46.283799], [3.207364, 2.810549, 29.946294], [3.212292, 2.802718, 38.082114], [3.21722, 2.794887, 46.217934], [5.741232, -0.001958, 23.919643], [5.74616, -0.009789, 32.055463], [5.751088, -0.01762, 40.191283], [2.871232, 2.868042, 23.919643], [2.87616, 2.860211, 32.055463], [2.881088, 2.85238, 40.191283], [2.87, 2.87, -0.0], [5.743696, -0.005873, 27.987553], [5.748624, -0.013704, 36.123373], [5.753552, -0.021535, 44.259193], [2.873696, 2.864127, 27.987553], [2.878624, 2.856296, 36.123373], [2.883552, 2.848465, 44.259193], [2.886959, 5.608883, 26.017464], [2.891887, 5.601052, 34.153284], [2.896815, 5.593221, 42.289104], [5.729674, 2.754232, 26.020693], [5.734602, 2.746401, 34.156513], [5.73953, 2.73857, 42.292333], [2.855504, 0.127201, 21.821823], [2.860432, 0.11937, 29.957643], [2.86536, 0.111539, 38.093463], [2.870288, 0.103708, 46.229283], [0.017718, 2.974021, 29.954414], [0.022646, 2.96619, 38.090234], [0.027574, 2.958359, 46.226054]]}, "structure_after_relaxing_A": {"symbols": ["O", "O", "O", "O", "O", "O", "O", "O", "O", "O", "O", "O", "O", "O", "O", "O", "O", "O", "O", "O", "O", "O", "O", "O", "O", "O", "O", "O", "O", "O", "O", "O", "O", "Sn", "Sn", "Sn", "Sn", "Sn", "Sn", "Sn", "Sn", "Sn", "Sn", "Sn", "Ca", "Ca", "Ca", "Pb", "Pb", "Pb", "Ca", "Ca", "Pb", "Pb", "Pb", "O", "O", "O", "O", "O", "O", "O", "O", "O", "O", "O", "O", "O", "O", "O", "O", "O", "O", "O", "O", "O", "O", "O", "O", "O", "O", "O", "O", "O", "O", "O", "O", "O", "O", "O", "O", "O", "O", "O", "Zr", "Zr", "Zr", "Zr", "Zr", "Zr", "Zr", "Zr", "Zr", "Zr", "Ti", "Ti", "Ti", "Sr", "Sr", "Sr", "Sr", "Sr", "Sr", "Sr", "Sr", "Sr", "Sr", "Sr", "Sr", "Sr"], "cell": [[5.74, 0.0, 0.0], [0.0, 5.74, 0.0], [0.016016, -0.025451, 48.327103]], "positions": [[1.234883, 1.571723, 47.961124], [1.272025, 1.590598, 7.59874], [1.267577, 1.595928, 15.550383], [4.062236, 1.202685, 8.350918], [4.060615, 1.199729, 16.300067], [1.62175, 4.45399, 47.956691], [1.677764, 4.537315, 7.565946], [1.682795, 4.543037, 15.524547], [4.467975, 4.149402, 8.318124], [4.469951, 4.149439, 16.270334], [0.560611, 0.00081, 1.993089], [0.557749, 0.018066, 9.94804], [0.554813, 0.034582, 17.884407], [2.480226, 3.073584, 1.99375], [2.438174, 3.098643, 9.94804], [2.43307, 3.081178, 17.886718], [1.272602, 1.595383, 4.336379], [1.272025, 1.590598, 12.29734], [1.257113, 1.594258, 20.227083], [4.069049, 1.201963, 3.57687], [4.062236, 1.202685, 11.545162], [4.056572, 1.205474, 19.512278], [1.686837, 4.546979, 4.3742], [1.677764, 4.537315, 12.330134], [1.603718, 4.475768, 20.212596], [4.476787, 4.151136, 3.600203], [4.467975, 4.149402, 11.577956], [4.417536, 4.182431, 19.526424], [5.181145, 5.72113, 5.968425], [5.182251, 5.721934, 13.927256], [3.305898, 2.64213, 5.967578], [3.301826, 2.641357, 13.927256], [3.22997, 2.780168, 21.895387], [0.005489, -0.013062, -0.002789], [5.74, 0.0, 7.958432], [5.738232, 0.002458, 15.905385], [2.87, 2.87, 7.958432], [2.872847, 2.868418, 15.909316], [5.743618, 0.004003, 3.979203], [5.74, 0.0, 11.937648], [5.735611, -0.009895, 19.859667], [2.874627, 2.872415, 3.978139], [2.87, 2.87, 11.937648], [2.860576, 2.863236, 19.879893], [2.927466, 5.504835, 2.003263], [2.92962, 5.509749, 9.94804], [2.924806, 5.50347, 17.879468], [5.676929, 2.763241, 1.954378], [5.662684, 2.747257, 9.94804], [5.671704, 2.754376, 17.90881], [2.811232, 0.231623, 5.970616], [2.81038, 0.230251, 13.927256], [0.081482, 2.993906, 5.963458], [0.077316, 2.992743, 13.927256], [0.075321, 2.92076, 21.909547], [1.182396, 1.705984, 23.714911], [1.169759, 1.700499, 31.782293], [1.172731, 1.691688, 39.923139], [4.058506, 1.195879, 24.24421], [4.035611, 1.152858, 32.308309], [4.037068, 1.142443, 40.443801], [4.055165, 1.147995, 0.310216], [1.715736, 4.589226, 23.730791], [1.716708, 4.567565, 31.802617], [1.720617, 4.559189, 39.938371], [4.533689, 4.089695, 24.310794], [4.582561, 4.019924, 32.328634], [4.587705, 4.008361, 40.461254], [4.505277, 4.097725, 0.220838], [0.378317, 0.096857, 25.978147], [0.374852, 0.071375, 34.098767], [0.371814, 0.052542, 42.24295], [2.526241, 2.907564, 26.066327], [2.544956, 2.909873, 34.164632], [2.549536, 2.90596, 42.296924], [1.394314, 1.561271, 28.265453], [1.395358, 1.557088, 36.374117], [1.40137, 1.543454, 44.496356], [4.177927, 1.381445, 27.773125], [4.17764, 1.369173, 35.886378], [4.179558, 1.360757, 44.000322], [1.573295, 4.348865, 28.243487], [1.579608, 4.343418, 36.360368], [1.572147, 4.323595, 44.498286], [4.354665, 4.165249, 27.753128], [4.36189, 4.155503, 35.872629], [4.357641, 4.150601, 44.016889], [5.351784, 5.756102, 21.872932], [5.37356, 5.645373, 30.019735], [5.382396, 5.641216, 38.147979], [5.369259, 5.666307, 46.299167], [3.211587, 2.813567, 29.958349], [3.212292, 2.802718, 38.082114], [3.235801, 2.767908, 46.201517], [5.730321, -0.010803, 23.931737], [5.74616, -0.009789, 32.055463], [5.749052, -0.018401, 40.195895], [2.886473, 2.880528, 23.993218], [2.87616, 2.860211, 32.055463], [2.881181, 2.852287, 40.185608], [2.842957, 2.83961, -0.060811], [5.746378, -0.005896, 27.997268], [5.748624, -0.013704, 36.123373], [5.744201, -0.023404, 44.274108], [2.87476, 2.865867, 28.01495], [2.878624, 2.856296, 36.123373], [2.881595, 2.835376, 44.241258], [2.888016, 5.619365, 26.04813], [2.891887, 5.601052, 34.153284], [2.890377, 5.591676, 42.288699], [5.731567, 2.744474, 26.057857], [5.734602, 2.746401, 34.156513], [5.738811, 2.740491, 42.293895], [2.840408, 0.14545, 21.883202], [2.862848, 0.118913, 29.968175], [2.86536, 0.111539, 38.093463], [2.852677, 0.07291, 46.2232], [0.016666, 2.975593, 29.96515], [0.022646, 2.96619, 38.090234], [0.035809, 2.960961, 46.21611]]}}, "run_times": ["r²SCAN relaxation of a strained layer in the DFT code, 4 runs (20 atoms): 36 to 100 s each on 16 vCPUs (Intel Xeon).", "r²SCAN bands and permittivity of a strained layer in the DFT code, 2 runs (20 atoms): 99 to 155 s each on 16 vCPUs (AMD EPYC, Intel Xeon).", "r²SCAN, HSE06, dielectric-dependent hybrid and spin–orbit levels of a strained layer in the DFT code, 2 runs (20 atoms): 272 to 326 s each on 16 vCPUs (AMD EPYC, Intel Xeon).", "r²SCAN relaxation of the superlattice (120 atoms): 249 s on 16 vCPUs (Intel Xeon)."]}